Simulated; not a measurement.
{"reaction": "HfMeCl3 → HfMeCl2 + Cl", "what": "Loss of Cl from trichloro(methyl)hafnium as a radical, in the gas", "ligands": {"Me": "methyl"}, "about": "Each species is calculated as one uncharged molecule in vacuum, in its lowest form found, whatever its form in a real solid, liquid or vapour. Molecules are chosen to fill series, and some have never been made.", "series": ["Loss of Cl from MMeCl3 as a radical, in the gas", "Loss of X from HfMeX3 as a radical, in the gas", "Loss of Cl from HfCl3Z as a radical, in the gas"], "method": {"program": "The DFT code, in Gaussian basis sets, with all electrons and scalar relativity (X2C).", "structures": "Shapes, conformers and spins were searched with the learned potential OrbMol-v2. The lowest few of each spin were then relaxed in PBE0-D3(BJ), which also gave the harmonic vibrations. That used x2c-TZVPPall on C and H, and the energies' basis on other atoms.", "energies": "Single points on those structures, each with a search for lower electronic states, in x2c-TZVPPall (quadruple zeta from K on) with added diffuse functions, and with no counterpoise correction. Open shells are unrestricted, and so is a singlet where that lowers it. Each species has the spin that is lowest in ωB97M-V, which is the main method. ωB97M(2) is a double hybrid. Its second-order term can fail badly for a partly filled d shell, above all in the first row.", "CCSD(T)": "On restricted Hartree–Fock orbitals, in x2c-TZVPPall, plus MP2's change on going to x2c-QZVPPall with added diffuse functions. Hf to Hg instead have cc-pwCVTZ-PP and cc-pwCVQZ-PP, with core potentials. The valence is correlated, with any shells just under it, and the rest is frozen. It isn't extrapolated to a complete basis.", "thermal_terms": "An ideal gas at 1 bar, of rigid rotors with PBE0-D3(BJ)'s unscaled harmonic vibrations. The entropy of modes under about 100 cm⁻¹ is damped by Grimme's formula. Only one conformer counts, so entropies and free energies of floppy molecules are rough. All the methods share these terms, and the spin–orbit shift.", "charges_and_bond_orders": "Intrinsic charges and spin populations come from the DFT code's own form of intrinsic atomic orbitals, and bond orders are Wiberg–Mayer indices in similar orbitals.", "spin_orbit_coupling": "Its shift is that of self-consistent two-component PBE0, in a triple-zeta basis with spin–orbit core potentials on heavy atoms. A light degenerate radical has its first-order lowering instead, and a free F, Cl or Br atom has its hydride's shift plus that lowering (an atom's from the DFT code's built-in PBE atom)."}, "check_against_measurements": "This reaction counts as unchecked, as the check had too few cases like it. On 30 measured transition metals' bond enthalpies (nearly all to F, Cl or methyl, and none of them to Zr or Hf), ωB97M-V is off by a mean of 18 kJ/mol (4.8%), and passes the marks that were set beforehand.", "check_of_the_search": "Of 139 random reactions that were searched again, with 2.5 times the effort and other random starts, 0 of 263 species and 2 of 32 saddles came out over 4 kJ/mol lower. The largest fall in a barrier was 41 kJ/mol (13%). The reaction enthalpies moved by a mean of 0.1 kJ/mol (0.04%). That leaves out 1 whose repeat hadn't ended.", "products_less_reactants": {"enthalpy_at_298_K_kJ_per_mol": {"ωB97M-V": 523.1, "PBE0-D3(BJ)": 517.6, "r²SCAN-D4": 523.5, "ωB97M(2)": 522.5, "CCSD(T)": 521.6}, "agreement": "The 5 values agree on its sign. They span 6 kJ/mol, or 1% of ωB97M-V's.", "its_parts_kJ_per_mol": {"ωB97M-V electronic energy": 530.6, "spin–orbit shift": -4.3, "PBE0-D3(BJ) zero-point energy": -6.2, "heating to 298 K": 3.1}, "PBE0-D3(BJ)_entropy_at_298_K_J_per_mol_K": 154, "ωB97M-V_Gibbs_energy_at_1_bar_kJ_per_mol": {"298 K": 477, "500 K": 447, "700 K": 416}, "D3(BJ)_dispersion's_part_of_PBE0's_value_kJ_per_mol": 7.8}, "the_broken_bond_in_PBE0-D3(BJ)": {"ligand": "Cl", "distances_Å": {"Hf–Cl": 2.314}, "bond_order": 1.06, "relaxed_force_constant_N_per_m": 250, "ligand's_intrinsic_charge_e": -0.33, "ligand's_Bader_charge_e": -0.63, "electronic_energy_to_part_the_unrelaxed_fragments_kJ_per_mol": 545, "their_relaxation_afterwards_kJ_per_mol": {"the rest": -21, "the ligand": 0}}, "ceilings_on_the_rate": {"method": "A rough ceiling, as no path was searched: the equilibrium constant, times the rate at which the two products would rejoin if every collision of hard spheres 5 Å across did so, and at most kT/h. A barrier to rejoining, a change of spin or the need to line up makes the real rate lower, perhaps by powers of ten. It's the forward rate alone, in the high-pressure limit, so a small molecule at a reactor's pressure can be far slower, and a surface far faster. The rates aren't checked against measurements, and an error of 10 kJ/mol changes one 8-fold at 300 °C. The methods share their entropies, whose error can be tenfold too, and isn't in the spread.", "200 °C": {"log10_of_the_rate_per_s": {"ωB97M-V": -39.9, "PBE0-D3(BJ)": -39.3, "r²SCAN-D4": -40.0, "ωB97M(2)": -39.9, "CCSD(T)": -39.8}, "spread_across_methods_in_powers_of_ten": 0.6, "in_ωB97M-V": {"set_by": "the products' parting", "ΔH_kJ_per_mol": 523, "log10_of_the_prefactor_of_exp(−ΔH/RT)_per_s": 17.8}}, "300 °C": {"log10_of_the_rate_per_s": {"ωB97M-V": -29.9, "PBE0-D3(BJ)": -29.4, "r²SCAN-D4": -29.9, "ωB97M(2)": -29.8, "CCSD(T)": -29.8}, "spread_across_methods_in_powers_of_ten": 0.5, "in_ωB97M-V": {"set_by": "the products' parting", "ΔH_kJ_per_mol": 523, "log10_of_the_prefactor_of_exp(−ΔH/RT)_per_s": 17.8}}, "400 °C": {"log10_of_the_rate_per_s": {"ωB97M-V": -22.9, "PBE0-D3(BJ)": -22.4, "r²SCAN-D4": -22.9, "ωB97M(2)": -22.8, "CCSD(T)": -22.8}, "spread_across_methods_in_powers_of_ten": 0.5, "in_ωB97M-V": {"set_by": "the products' parting", "ΔH_kJ_per_mol": 523, "log10_of_the_prefactor_of_exp(−ΔH/RT)_per_s": 17.7}}}, "species": [{"species": "HfMeCl3", "name": "trichloro(methyl)hafnium", "formula": "CH3Cl3Hf", "spin": "singlet", "starts_relaxed": {"by the learned potential": 16, "by DFT, until clearly higher": 3}, "in_PBE0-D3(BJ)": {"bonds_to_the_centre": [{"ligand": "Me", "count": 1, "distances_Å": {"Hf–C": 2.162}, "bond_order": 0.93, "relaxed_force_constant_N_per_m": 221, "ligand's_intrinsic_charge_e": -0.33}, {"ligand": "Cl", "count": 3, "distances_Å": {"Hf–Cl": 2.313}, "bond_order": 1.06, "relaxed_force_constant_N_per_m": 250, "ligand's_intrinsic_charge_e": -0.33}], "angles_degrees": {"C–Hf–Cl": [106], "Cl–Hf–Cl": [113]}, "centre's_charge_e": {"intrinsic": 1.31, "Bader": 2.38}, "dipole_moment_D": 1.14, "highest_filled_level_eV": -8.65, "orbital_gap_eV": 6.94, "zero_point_energy_kJ_per_mol": 99.2, "entropy_at_298_K_J_per_mol_K": 393, "strongest_harmonic_infrared_bands_[cm⁻¹,km/mol]": [[385, 144], [516, 49], [525, 47], [1188, 24], [1407, 17]], "atoms_Å": "Hf 0.000 0.000 0.000; C -1.249 -1.338 -1.151; H -1.967 -0.778 -1.760; H -1.814 -2.009 -0.495; H -0.645 -1.955 -1.825; Cl -1.451 1.203 1.341; Cl 1.427 -1.365 1.205; Cl 1.099 1.315 -1.554"}}, {"species": "HfMeCl2", "name": "dichloro(methyl)hafnium", "formula": "CH3Cl2Hf", "spin": "doublet", "⟨S²⟩_in_ωB97M-V": 0.751, "starts_relaxed": {"by the learned potential": 24, "by DFT, until clearly higher": 5}, "in_PBE0-D3(BJ)": {"bonds_to_the_centre": [{"ligand": "Me", "count": 1, "distances_Å": {"Hf–C": 2.17}, "bond_order": 0.89, "relaxed_force_constant_N_per_m": 208, "ligand's_intrinsic_charge_e": -0.37}, {"ligand": "Cl", "count": 2, "distances_Å": {"Hf–Cl": 2.324}, "bond_order": 1.02, "relaxed_force_constant_N_per_m": 236, "ligand's_intrinsic_charge_e": -0.36}], "angles_degrees": {"C–Hf–Cl": [115], "Cl–Hf–Cl": [130]}, "centre's_charge_e": {"intrinsic": 1.09, "Bader": 1.89}, "centre's_intrinsic_spin_population": 1.03, "dipole_moment_D": 1.32, "highest_filled_level_eV": -5.73, "orbital_gap_eV": 3.56, "zero_point_energy_kJ_per_mol": 93.0, "entropy_at_298_K_J_per_mol_K": 381, "strongest_harmonic_infrared_bands_[cm⁻¹,km/mol]": [[370, 91], [495, 28], [515, 49], [1171, 34], [1404, 13]], "atoms_Å": "Hf 0.000 0.000 0.000; C 1.610 -1.408 -0.364; H 2.560 -1.063 0.060; H 1.755 -1.515 -1.448; H 1.398 -2.404 0.038; Cl -2.096 -0.954 0.310; Cl 0.653 2.227 0.137"}}, {"species": "Cl", "name": "chlorine atom", "formula": "Cl", "smiles": "[Cl]", "spin": "doublet", "⟨S²⟩_in_ωB97M-V": 0.752}], "run_times": ["search over shapes, conformers and spins, with the learned potential OrbMol-v2, 2 runs (7 to 8 atoms): 20 to 28 s each on 4 vCPUs (AMD EPYC).", "PBE0-D3(BJ) relaxations and vibrations, in the DFT code, 3 runs (1 to 8 atoms): 5 to 1,202 s each on 4 vCPUs (AMD EPYC, Intel Xeon).", "single points in four functionals, with PBE0's charges and bond orders, in the DFT code, 3 runs (1 to 8 atoms): 7 to 200 s each on 4 vCPUs (AMD EPYC, Intel Xeon).", "PBE0 single points without and with spin–orbit coupling, in the DFT code, 3 runs (2 to 8 atoms): 3 to 54 s each on 4 vCPUs (AMD EPYC).", "CCSD(T) in a triple-zeta basis, and MP2 in a quadruple-zeta one, in the DFT code, 2 runs (7 to 8 atoms): 56 to 126 s each on 16 vCPUs (AMD EPYC).", "CCSD(T) in a triple-zeta basis, and MP2 in a quadruple-zeta one, in the DFT code (1 atoms): 4 s on 4 vCPUs (AMD EPYC).", "PBE0-D3(BJ) single points of the two unrelaxed fragments, in the DFT code (7 atoms): 18 s on 4 vCPUs (AMD EPYC)."]}